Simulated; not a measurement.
{"material": "CdI₂-type ZnCl₂ on HfS₂, antiparallel", "series": ["One layer on HfS₂, antiparallel, on a common lattice: the upper layer changes", "CdI₂-type ZnCl₂ on one layer, antiparallel, on a common lattice: the lower layer changes"], "method": "Plane-wave PAW DFT in VASP, with static nuclei and a dipole correction, for a free-standing stack. It's relaxed in r²SCAN+rVV10 at 480 eV and 12×12 k-points, and again in each of rev-vdW-DF2, optB86b-vdW and LDA, on that method's own lattice. The layers are strained to one lattice, at which their tensions cancel, so there is no moiré. HSE06-D3(BJ) gives single points on the r²SCAN+rVV10 structures, at 350 eV and 9×9 k-points. Levels are generalised Kohn–Sham ones, on the mesh and the lines of symmetry, or for HSE06 on its mesh and at the main method's edges and valleys. Spin–orbit coupling is left out unless it's named, and starts with spin were tried in r²SCAN+rVV10. Each layer's type of structure is assumed, and it may never have been made in that form. The whole upper layer is shifted along the cell's long diagonal, and at each shift only its mean place in the plane is held. Each stacking keeps its symmetry, which in the hollows is threefold. Barriers and stresses are read from a Fourier series through those energies and slopes. Real bilayers switch by moving their walls, so the barrier gives no coercive field. The FFT grids are set by hand, so that compared runs share them, and VASP warns wherever one is under its accurate size.", "definitions": "In the eclipsed stacking the facing anions lie over each other, and the hollow ones are a third and two thirds of the cell's long diagonal from it. A stacking's letters are its planes' sites from the bottom, with capitals for the anions and a space between layers. Two layers are parallel if the sites run the same way from the first plane of each to its second. The binding energy is against the layers alone on the same lattice, per area of one interface, and a spacing is between the facing planes of atoms. The potential's step is the electrostatic potential in the vacuum above less that below, and so is positive where the dipole points up. An electron's vacuum level is that much higher below than above. The polarisation is the dipole per area, which is ε₀ times the step. The moved electrons are those that cross the middle of a gap as the layers are put together.", "known_errors": ["Against measurements, r²SCAN+rVV10's mean absolute error, as a share of their mean, is 16% for the steps of BN's and four dichalcogenides' parallel stacks of 2 to 6 layers (chiefly Wang et al., arXiv:2108.07659, and Cao et al., arXiv:2407.20303; 14 values, mostly too low; 18% in changes between like cases, with 13 of 16 the right way; mark met); 2.8% for a BN bilayer's steps up to 1.7 GPa (arXiv:2609.30491; 5 values, mostly too high; 13% in changes between like cases, with 10 of 10 the right way; mark met); 6% for the splittings at K between the layers of WSe₂ (2 values; 36% in changes between like cases, with 1 of 1 the right way; mark met); 7% for bilayers' shear modes (10 values, mostly too low; 29% in changes between like cases, with 4 of 4 the right way; mark met); 6% for their breathing modes (7 values, mostly too low; 48% in changes between like cases, with 5 of 5 the right way; mark met); 51% for a shear wall's width in WS₂ (Weston et al., arXiv:1911.12664, who don't define it; 1 value, too high; mark missed); 0.3% for hexagonal layers' lattice constants, against their bulk crystals' (11 values, mostly too high; 2.2% in changes between like cases, with 53 of 53 the right way; mark met); 1.6% for the distances between layers' middles, against their bulk crystals' (13 values, mostly too high; 3.4% in changes between like cases, with 67 of 67 the right way; mark met). The marks are our own, and were set beforehand.", "Barriers and binding energies weren't checked against measurements. In an early sample of these bilayers, the bridge's energy differs from the RPA's by 6% (40 cases, and 30% at worst) in r²SCAN+rVV10, and by 77% (40 cases, mostly above, and 124% at worst) in HSE06-D3(BJ). Neither the RPA nor HSE06-D3(BJ) has its own spacings, on which that energy depends steeply.", "The LDA has no long-range dispersion. Its binding energies in an early sample of bilayers differ from r²SCAN+rVV10's by 34% (144 cases, mostly below, and 50% at worst).", "In an early sample, Quantum ESPRESSO differs from VASP by 7% (47 cases, mostly below, and at worst −9.9 against +1.9 mV) in the step, and 11% (56 cases, mostly below, and 18% at worst) in the bridge's energy. Each such percentage is the sum of the differences' sizes over the sum of the values'. A later case can differ by more than the sample's worst.", "A Janus layer's own step differs between the codes through Quantum ESPRESSO's potentials, which were made for PBE. In one MoSSe layer its step is 11% under VASP's with PseudoDojo's and 5% over with SG15's, while harder potentials move VASP's by under 2%.", "Band edges and gaps weren't checked against measurements. These methods' gaps, HSE06's included, are usually under a free layer's quasiparticle gap."], "layers_from_the_bottom": [{"layer": "HfS₂", "structure": "octahedral (T)", "r²SCAN+rVV10": {"own_lattice_constant_A": 3.627, "strain_percent": -1.05, "size_of_its_own_step_V": 0.0}}, {"layer": "CdI₂-type ZnCl₂", "structure": "octahedral (T)", "r²SCAN+rVV10": {"own_lattice_constant_A": 3.526, "strain_percent": 1.77, "size_of_its_own_step_V": 0.0}}], "symmetry": "The two hollow stackings aren't related by symmetry, so they can differ in energy, and their dipoles needn't be opposite.", "lattice_constant_A": {"r²SCAN+rVV10": 3.589, "rev-vdW-DF2": 3.591, "optB86b-vdW": 3.585, "LDA": 3.525}, "binding_energy_in_the_lower_hollow_meV_per_A2": {"r²SCAN+rVV10": 14.45, "LDA": 8.9}, "stackings": {"first hollow": {"sites": "AbC AcB", "spacing_A": {"r²SCAN+rVV10": 3.07, "rev-vdW-DF2": 3.028, "optB86b-vdW": 3.038, "LDA": 2.907}, "potential's_step_mV": {"r²SCAN+rVV10": 76.2, "rev-vdW-DF2": 87.9, "optB86b-vdW": 88.2, "LDA": 130.2, "HSE06-D3(BJ)": 56.2}, "upward_force_left_on_the_upper_layer_eV_per_A_per_cell": {"HSE06-D3(BJ)": -0.049}, "electrons_moved_up_1e12_per_cm2": {"r²SCAN+rVV10": [-2.04]}, "shear_mode_of_rigid_layers_per_cm": {"r²SCAN+rVV10": 17.2, "rev-vdW-DF2": 17.0, "optB86b-vdW": 16.9, "LDA": 17.8}, "breathing_mode_of_rigid_layers_per_cm": {"r²SCAN+rVV10": 34.8, "rev-vdW-DF2": 35.1, "optB86b-vdW": 34.8, "LDA": 35.9}, "gap_eV": {"r²SCAN+rVV10": 1.477, "rev-vdW-DF2": 1.093, "rev-vdW-DF2 with spin–orbit coupling": 1.016, "optB86b-vdW": 1.082, "LDA": 0.811, "HSE06": 1.946}, "valence_and_conduction_edges_against_the_vacuum_above_eV": {"r²SCAN+rVV10": [-6.566, -5.089], "rev-vdW-DF2": [-6.378, -5.285], "rev-vdW-DF2 with spin–orbit coupling": [-6.305, -5.289], "optB86b-vdW": [-6.332, -5.25], "LDA": [-6.179, -5.368], "HSE06": [-6.875, -4.93]}, "their_places": {"r²SCAN+rVV10": ["Γ, with 100% and 0% on the layers from the bottom", "M, with 100% and 0% on the layers from the bottom"], "rev-vdW-DF2 with spin–orbit coupling": ["Γ, with 100% and 0% on the layers from the bottom", "M, with 100% and 0% on the layers from the bottom"], "HSE06": ["Γ, with 100% and 0% on the layers from the bottom", "M, with 100% and 0% on the layers from the bottom"]}}, "second hollow": {"sites": "AbC BaC", "energy_over_the_first_hollow_meV_per_cell": {"r²SCAN+rVV10": 7.43, "rev-vdW-DF2": 7.91, "optB86b-vdW": 7.74, "LDA": 11.69, "HSE06-D3(BJ)": 8.6}, "spacing_A": {"r²SCAN+rVV10": 3.13, "rev-vdW-DF2": 3.092, "optB86b-vdW": 3.094, "LDA": 2.988}, "potential's_step_mV": {"r²SCAN+rVV10": 51.9, "rev-vdW-DF2": 48.7, "optB86b-vdW": 49.4, "LDA": 64.9, "HSE06-D3(BJ)": 40.2}, "upward_force_left_on_the_upper_layer_eV_per_A_per_cell": {"HSE06-D3(BJ)": -0.053}, "electrons_moved_up_1e12_per_cm2": {"r²SCAN+rVV10": [-1.29]}, "shear_mode_of_rigid_layers_per_cm": {"r²SCAN+rVV10": 14.3, "rev-vdW-DF2": 13.9, "optB86b-vdW": 14.0, "LDA": 13.2}, "breathing_mode_of_rigid_layers_per_cm": {"r²SCAN+rVV10": 33.4, "rev-vdW-DF2": 33.7, "optB86b-vdW": 33.9, "LDA": 33.8}, "gap_eV": {"r²SCAN+rVV10": 1.468, "rev-vdW-DF2": 1.083, "rev-vdW-DF2 with spin–orbit coupling": 1.006, "optB86b-vdW": 1.072, "LDA": 0.796, "HSE06": 1.939}, "valence_and_conduction_edges_against_the_vacuum_above_eV": {"r²SCAN+rVV10": [-6.582, -5.114], "rev-vdW-DF2": [-6.407, -5.325], "rev-vdW-DF2 with spin–orbit coupling": [-6.335, -5.329], "optB86b-vdW": [-6.362, -5.29], "LDA": [-6.231, -5.435], "HSE06": [-6.885, -4.946]}, "their_places": {"r²SCAN+rVV10": ["Γ, with 100% and 0% on the layers from the bottom", "M, with 100% and 0% on the layers from the bottom"], "rev-vdW-DF2 with spin–orbit coupling": ["Γ, with 100% and 0% on the layers from the bottom", "M, with 100% and 0% on the layers from the bottom"], "HSE06": ["Γ, with 100% and 0% on the layers from the bottom", "M, with 100% and 0% on the layers from the bottom"]}}, "bridge": {"sites": "midway between the hollows", "energy_over_the_first_hollow_meV_per_cell": {"r²SCAN+rVV10": 14.8, "LDA": 15.93, "HSE06-D3(BJ)": 18.54}, "spacing_A": {"r²SCAN+rVV10": 3.195, "LDA": 3.047}, "potential's_step_mV": {"r²SCAN+rVV10": 70.2, "LDA": 109.3, "HSE06-D3(BJ)": 53.9}, "upward_force_left_on_the_upper_layer_eV_per_A_per_cell": {"HSE06-D3(BJ)": -0.051}}, "eclipsed": {"sites": "AbC CbA", "energy_over_the_first_hollow_meV_per_cell": {"r²SCAN+rVV10": 58.67, "rev-vdW-DF2": 56.74, "optB86b-vdW": 59.32, "LDA": 48.51, "HSE06-D3(BJ)": 76.03}, "spacing_A": {"r²SCAN+rVV10": 3.637, "rev-vdW-DF2": 3.564, "optB86b-vdW": 3.558, "LDA": 3.494}, "potential's_step_mV": {"r²SCAN+rVV10": 77.8, "rev-vdW-DF2": 98.2, "optB86b-vdW": 100.2, "LDA": 127.6, "HSE06-D3(BJ)": 63.1}, "upward_force_left_on_the_upper_layer_eV_per_A_per_cell": {"HSE06-D3(BJ)": -0.051}}}, "sliding_between_the_hollows": {"change_in_the_step_from_the_first_to_the_second_mV": {"r²SCAN+rVV10": -24.3, "rev-vdW-DF2": -39.2, "optB86b-vdW": -38.8, "LDA": -65.3, "HSE06-D3(BJ)": -15.9}, "half_the_change_in_polarisation_pC_per_m": {"r²SCAN+rVV10": 0.108, "rev-vdW-DF2": 0.173, "optB86b-vdW": 0.172, "LDA": 0.289, "HSE06-D3(BJ)": 0.071}, "methods_agree_on_that_change's_sign": "yes", "methods_agree_on_the_lower_hollow": "yes", "barrier_from_the_lower_hollow_meV_per_cell": {"r²SCAN+rVV10": 15.01, "LDA": 16.62}, "barrier_from_the_lower_hollow_meV_per_A2": {"r²SCAN+rVV10": 1.346, "LDA": 1.545}, "barrier_from_the_higher_hollow_meV_per_cell": {"r²SCAN+rVV10": 7.58, "LDA": 4.93}, "largest_shear_stress_out_of_the_lower_hollow_MPa": {"r²SCAN+rVV10": 302.0, "rev-vdW-DF2": 296.0, "optB86b-vdW": 302.0, "LDA": 336.0}}, "r²SCAN+rVV10_along_the_long_diagonal": {"shift_from_the_eclipsed_stacking_A": [0.0, 1.036, 2.072, 2.59, 3.108, 3.626, 4.144, 5.18], "energy_meV_per_cell": [58.67, 37.1, 0.0, 7.68, 14.8, 12.34, 7.43, 38.11], "spacing_A": [3.637, 3.406, 3.07, 3.134, 3.195, 3.177, 3.13, 3.412], "potential's_step_mV": [77.8, 84.1, 76.2, 75.9, 70.2, 61.4, 51.9, 77.1]}, "r²SCAN+rVV10_structure_in_the_first_hollow": {"cell_A": [[3.1082, -1.7945, 0.0], [3.1082, 1.7945, 0.0], [0.0, 0.0, 23.0]], "fractional_positions": {"S": "0.0000 0.0000 0.3116; 0.6667 0.6667 0.4381", "Hf": "0.3333 0.3333 0.3748", "Cl": "0.0000 0.0000 0.5715; 0.3333 0.3333 0.6884", "Zn": "0.6667 0.6667 0.6299"}}, "run_times": ["r²SCAN+rVV10 relaxation in VASP, 13 runs (3 to 6 atoms): 53 to 1,227 s each on 8 vCPUs (AMD EPYC, Intel Xeon).", "r²SCAN+rVV10 relaxation in VASP, 7 runs (3 to 6 atoms): 103 to 1,528 s each on 16 vCPUs (AMD EPYC, Intel Xeon).", "r²SCAN+rVV10 single point and bands in VASP, 2 runs (6 atoms): 270 to 292 s each on 16 vCPUs (AMD EPYC).", "r²SCAN+rVV10 single points in VASP, 2 runs (6 atoms): 1,195 to 1,255 s each on 8 vCPUs (AMD EPYC).", "rev-vdW-DF2 relaxation in VASP, 18 runs (3 to 6 atoms): 55 to 1,114 s each on 8 vCPUs (AMD EPYC, Intel Xeon).", "rev-vdW-DF2 single point and bands in VASP, 2 runs (6 atoms): 165 to 198 s each on 16 vCPUs (AMD EPYC).", "rev-vdW-DF2 single point and bands with spin–orbit coupling in VASP, 2 runs (6 atoms): 476 to 798 s each on 32 vCPUs (AMD EPYC, Intel Xeon).", "rev-vdW-DF2 single points in VASP, 2 runs (6 atoms): 469 to 649 s each on 8 vCPUs (AMD EPYC).", "optB86b-vdW relaxation in VASP, 18 runs (3 to 6 atoms): 39 to 871 s each on 8 vCPUs (AMD EPYC, Intel Xeon).", "optB86b-vdW single point and bands in VASP, 2 runs (6 atoms): 136 to 196 s each on 16 vCPUs (AMD EPYC, Intel Xeon).", "optB86b-vdW single points in VASP, 2 runs (6 atoms): 361 to 579 s each on 8 vCPUs (AMD EPYC).", "LDA relaxation in VASP, 18 runs (3 to 6 atoms): 20 to 1,159 s each on 8 vCPUs (AMD EPYC, Intel Xeon).", "LDA single point and bands in VASP, 2 runs (6 atoms): 59 to 140 s each on 16 vCPUs (AMD EPYC, Intel Xeon).", "LDA single points in VASP, 2 runs (6 atoms): 256 to 312 s each on 8 vCPUs (AMD EPYC).", "HSE06-D3(BJ) single point in VASP, 4 runs (6 atoms): 1,009 to 1,658 s each on 32 vCPUs (AMD EPYC).", "r²SCAN+rVV10 single points with spin in VASP, 2 runs (6 atoms): 758 to 761 s each on 8 vCPUs (AMD EPYC, Intel Xeon).", "r²SCAN+rVV10 single points of the layers, together and alone, in VASP, 2 runs (6 atoms): 428 to 570 s each on 8 vCPUs (AMD EPYC).", "r²SCAN+rVV10 relaxation in VASP (6 atoms): 402 s on 32 vCPUs (AMD EPYC)."]}